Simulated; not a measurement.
{"formula": "CuAuSeS3", "space_group": "P2_1/m", "property": "spin–orbit splittings at the band edges", "method": {"name": "r²SCAN with spin–orbit coupling", "program": "dft", "known_error": "In our tests on 11 semiconductors with no atom heavier than tellurium, r²SCAN's split-off energies were typically 5% under the measured ones (in Carrier and Wei, arXiv:cond-mat/0403409), while its gaps are usually too narrow, and its spin splittings have had only one test against measurement (Sakano et al., arXiv:1205.3005)."}, "notes": ["The bands, and so the gap, were made self-consistent with spin–orbit coupling, with no atom moved.", "The crystal has an inversion, which with time reversal keeps every level twofold, so no band's spins are split.", "Coordinates of k are in the reciprocal axes of the conventional cell.", "The remaining notes are on the crystal's structure and ground state.", "r²SCAN puts Cu's and Ag's filled d levels too high, so such a compound's gap is typically 0.6 to 1.1 eV too narrow, and can close."], "structure": {"cell": {"a": 4.467, "b": 7.074, "c": 7.73, "beta": 92.88}, "sites": [["Cu", "2e", 0.4449, 0.25, 0.3308], ["Au", "2a", 0, 0, 0], ["Se", "2e", 0.5637, 0.25, 0.6434], ["S", "2e", 0.6758, 0.25, 0.0745], ["S", "4f", 0.1239, 0.5052, 0.3034]], "relaxed_in": "r²SCAN", "starting_structure": "a calculated one from the Open Quantum Materials Database"}, "values": {"r²SCAN_gap_without_the_coupling_eV": 0.46, "r²SCAN_gap_with_the_coupling_eV": 0.48, "valence_top_at": "near k = (0.46, 0, 0.25)", "conduction_bottom_at": "Γ", "valence_spin_splitting_meV": 0, "valence_spin_splitting_coefficient_α_eV_Å": 0, "conduction_spin_splitting_meV": 0, "conduction_spin_splitting_coefficient_α_eV_Å": 0}, "ground_state": {"method": "r²SCAN", "program": "dft", "energy_above_hull_meV_per_atom": 40, "magnetic_order": "none"}, "notes_on_the_results": {"notes": ["Without the coupling, neither edge is a threefold level that lies clear of the other bands, so no split-off energy is given."]}, "run_times": {"this_property": ["r²SCAN+SOC single point with band energies (12 atoms, 60 k-points, with a search for the band edges over many further k-points): 12 s on 16 vCPUs (AMD EPYC)."]}}